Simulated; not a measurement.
{"material": "monolayer TiS₃ on TiN(110)", "family": "contacts to monolayer semiconductors", "design": {"channel": "TiS3", "contact": "TiN", "face": "(110)"}, "system": "monolayer TiS₃ on TiN(110)", "channel": "TiS₃", "contact": "TiN", "contact_structure": "rock salt", "contact_face": "(110)", "method": "One unstrained sheet on a slab of the contact, relaxed in r²SCAN+rVV10 by our DFT code, with 0.1 eV of Gaussian smearing, from a structure that the learned potential PET-MAD had chosen and relaxed. The free sheet's HSE06 band edges, with spin–orbit shifts from r²SCAN in VASP, are placed by the electrostatic potential at the sheet's innermost atoms. The values are the cells' weighted mean.", "check_against_measurements": {"summary": "Against published spectra of 18 monolayers on clean conductors (such as those of Bruix et al.), hole barriers were 0.20 eV off (root mean square, and 0.64 at worst), and the change from one channel to another 0.13 eV off, while three monolayer transistors' electron barriers (Xing et al. and Liu et al.) were 0.16 to 0.63 eV under the calculated ones. The change from one contact to another is much less sure: in those spectra it was 0.23 eV off, no better than predicting no change (0.20), and in devices, mostly of thicker flakes that were calculated as one sheet, it was 0.34 eV off against 0.42, a gain that rests on one laboratory's series, with only 5 of 14 large calculated changes measured at half their size or more. One more measured contact gave no result, as its relaxation didn't settle. A later comparison, with one spectrum each of MoSSe, WSSe, PtTe₂, phosphorene, arsenene and PbI₂ (such as that of Sakano et al.), was worse: their hole barriers were 0.38 eV off (0.73 for phosphorene), and a change of channel 0.41 eV, against 0.73 for predicting none. Beyond those, only the dichalcogenides of Mo and W, PtSe₂, InSe and GaSe were compared. The other properties, the metallic compounds and most of the other contacts weren't.", "properties": {"electron barrier": {"bar": "missed, with an error of 0.23 eV in a change of contact in spectra, against 0.20 for predicting no change, though it met the bar in devices and, over all the spectra, for a change of channel", "least_change_taken_as_resolved": "0.45 eV"}, "hole barrier": {"bar": "missed, with an error of 0.23 eV in a change of contact in spectra, against 0.20 for predicting no change, though it met the bar in devices and, over all the spectra, for a change of channel", "least_change_taken_as_resolved": "0.45 eV"}}, "failed": {"a barrier's change between two contacts, against spectra": "an error in a change of 0.23 eV, against a bar of 0.40 and 0.20 for predicting no change, though it beat that against devices"}}, "limits": "This is an ideal, clean and static contact to an undoped sheet, unlike a metal that is evaporated straight onto one. The free sheet's edges are moved rigidly, which leaves out the contact's screening of the gap and the mixing of their states. Barriers read from transistors can be far lower. Only pure Fe, Co and Ni have spin, and no charge density wave is looked for, though a contact's free top layer can relax into one. The sheet can shift one thin slab's work function by up to about 0.3 eV.", "caution": "Some of these results are doubtful; see the notes after them.", "definitions": "The electron barrier is the sheet's conduction edge less the Fermi level, and the hole barrier the Fermi level less its valence edge. The spacing is between the two facing planes of atoms. The work of separation parts the two without letting either relax.", "free_sheet": {"structure": "ZrSe₃ type", "lattice_A": [3.401, 5.006], "ionisation_energy_eV": 5.817, "electron_affinity_eV": 4.702}, "values": {"electron_barrier_eV": 0.2, "hole_barrier_eV": 0.915, "work_function_of_slab_underside_eV": 3.072, "vacuum_level_change_on_adding_sheet_eV": 1.939, "rigid_work_of_separation_J_per_m2": 2.826, "spacing_between_outer_planes_A": 2.376}, "cells": [{"contact_thickness": "6 planes", "contact_strains": [0.0262, -0.014], "area_A2": 51.08, "weight": 0.5, "values": {"electron_barrier_eV": 0.204, "hole_barrier_eV": 0.911, "work_function_of_slab_underside_eV": 3.051, "vacuum_level_change_on_adding_sheet_eV": 1.965, "rigid_work_of_separation_J_per_m2": 2.808, "spacing_between_outer_planes_A": 2.377}, "largest_force_eV_per_A": 0.024, "structure_from_learned_potential": {"cell_A": [[3.401, 5.006, 0.0], [-6.802, 5.006, 0.0], [0.0, 0.0, 29.425]], "symbols": ["Ti", "Ti", "S", "S", "S", "S", "S", "S", "Ti", "Ti", "S", "S", "S", "S", "S", "S", "Ti", "Ti", "S", "S", "S", "S", "S", "S", "Ti", "Ti", "Ti", "Ti", "N", "N", "N", "N", "Ti", "Ti", "Ti", "Ti", "N", "N", "N", "N", "Ti", "Ti", "Ti", "Ti", "N", "N", "N", "N", "Ti", "Ti", "Ti", "Ti", "N", "N", "N", "N", "Ti", "Ti", "Ti", "Ti", "N", "N", "N", "N", "Ti", "Ti", "Ti", "Ti", "N", "N", "N", "N"], "positions_A": [[-7.99, 12.91, 20.935], [-6.264, 15.45, 18.274], [-7.927, 14.4, 16.903], [-6.272, 13.934, 22.394], [-8.081, 16.449, 16.744], [-6.275, 16.892, 22.425], [-7.976, 15.434, 20.019], [-6.331, 12.912, 19.166], [-4.562, 7.905, 20.93], [-2.909, 10.442, 18.262], [-4.49, 9.194, 16.491], [-2.88, 8.921, 22.425], [-4.557, 11.788, 16.903], [-2.88, 11.888, 22.388], [-4.616, 10.415, 19.966], [-2.868, 7.905, 19.132], [-4.576, 12.916, 20.894], [-2.84, 15.378, 18.088], [-4.687, 13.974, 16.843], [-2.882, 13.924, 22.406], [-4.385, 16.518, 16.431], [-2.87, 16.902, 22.404], [-4.524, 15.4, 19.937], [-2.828, 12.926, 19.152], [-1.665, 5.023, 14.477], [1.704, 2.563, 14.444], [-3.428, 2.448, 14.33], [-0.044, -0.025, 14.348], [-1.745, 1.277, 14.231], [-5.141, 3.771, 14.266], [0.043, 3.716, 14.279], [-3.35, 6.219, 14.276], [-2.557, 7.496, 13.004], [0.844, 4.998, 12.984], [-4.247, 5.007, 13.025], [-0.853, 2.504, 12.999], [-2.552, 3.754, 12.989], [-5.946, 6.265, 12.998], [-0.856, 6.244, 12.977], [-4.252, 8.755, 12.981], [0.0, 0.0, 11.448], [-3.401, 2.503, 11.448], [1.7, 2.503, 11.448], [-1.7, 5.006, 11.448], [-3.401, 6.258, 11.421], [0.0, 3.754, 11.421], [-5.102, 3.754, 11.421], [-1.7, 1.252, 11.421], [-0.85, 2.503, 9.924], [-4.251, 5.006, 9.924], [0.85, 5.006, 9.924], [-2.551, 7.509, 9.924], [2.551, 3.754, 9.964], [-0.85, 6.258, 9.964], [0.85, 1.252, 9.964], [-2.551, 3.754, 9.964], [-1.7, 5.006, 8.384], [-5.102, 7.509, 8.384], [0.0, 7.509, 8.384], [-3.401, 10.012, 8.384], [-1.7, 1.252, 8.428], [-5.102, 3.754, 8.428], [0.0, 3.754, 8.428], [-3.401, 6.258, 8.428], [-2.551, 7.509, 7.155], [0.85, 5.006, 7.155], [-4.251, 5.006, 7.155], [-0.85, 2.503, 7.155], [-2.551, 3.754, 7.0], [-5.952, 6.258, 7.0], [-0.85, 6.258, 7.0], [-4.251, 8.76, 7.0]]}, "structure_after_dft": {"cell_A": [[3.401, 5.006, 0.0], [-6.802, 5.006, 0.0], [0.0, 0.0, 29.425]], "symbols": ["Ti", "Ti", "S", "S", "S", "S", "S", "S", "Ti", "Ti", "S", "S", "S", "S", "S", "S", "Ti", "Ti", "S", "S", "S", "S", "S", "S", "Ti", "Ti", "Ti", "Ti", "N", "N", "N", "N", "Ti", "Ti", "Ti", "Ti", "N", "N", "N", "N", "Ti", "Ti", "Ti", "Ti", "N", "N", "N", "N", "Ti", "Ti", "Ti", "Ti", "N", "N", "N", "N", "Ti", "Ti", "Ti", "Ti", "N", "N", "N", "N", "Ti", "Ti", "Ti", "Ti", "N", "N", "N", "N"], "positions_A": [[-7.961, 12.93, 20.887], [-6.23, 15.483, 18.225], [-7.908, 14.414, 16.886], [-6.253, 13.961, 22.358], [-8.051, 16.472, 16.736], [-6.253, 16.92, 22.391], [-7.949, 15.462, 19.984], [-6.299, 12.924, 19.127], [-4.548, 7.934, 20.895], [-2.89, 10.451, 18.234], [-4.491, 9.21, 16.512], [-2.854, 8.949, 22.389], [-4.515, 11.793, 16.87], [-2.867, 11.912, 22.356], [-4.599, 10.425, 19.944], [-2.852, 7.928, 19.103], [-4.562, 12.938, 20.857], [-2.826, 15.382, 18.044], [-4.65, 13.997, 16.831], [-2.866, 13.948, 22.384], [-4.437, 16.537, 16.458], [-2.848, 16.93, 22.38], [-4.512, 15.429, 19.916], [-2.82, 12.945, 19.122], [-1.652, 5.031, 14.495], [1.702, 2.56, 14.442], [-3.44, 2.447, 14.359], [-0.061, -0.026, 14.375], [-1.744, 1.27, 14.232], [-5.143, 3.767, 14.266], [0.042, 3.718, 14.271], [-3.354, 6.221, 14.267], [-2.563, 7.492, 13.017], [0.836, 4.998, 12.992], [-4.249, 4.998, 13.058], [-0.856, 2.498, 13.029], [-2.556, 3.747, 13.007], [-5.952, 6.262, 13.01], [-0.854, 6.25, 12.977], [-4.253, 8.759, 12.98], [0.0, 0.0, 11.488], [-3.401, 2.503, 11.488], [1.7, 2.503, 11.488], [-1.7, 5.006, 11.488], [-3.401, 6.258, 11.431], [0.0, 3.754, 11.431], [-5.102, 3.754, 11.431], [-1.7, 1.252, 11.431], [-0.85, 2.503, 9.942], [-4.251, 5.006, 9.942], [0.85, 5.006, 9.942], [-2.551, 7.509, 9.942], [2.551, 3.754, 9.98], [-0.85, 6.258, 9.98], [0.85, 1.252, 9.98], [-2.551, 3.754, 9.98], [-1.7, 5.006, 8.377], [-5.102, 7.509, 8.377], [0.0, 7.509, 8.377], [-3.401, 10.012, 8.377], [-1.7, 1.252, 8.452], [-5.102, 3.754, 8.452], [0.0, 3.754, 8.452], [-3.401, 6.258, 8.452], [-2.551, 7.509, 7.159], [0.85, 5.006, 7.159], [-4.251, 5.006, 7.159], [-0.85, 2.503, 7.159], [-2.551, 3.754, 7.025], [-5.952, 6.258, 7.025], [-0.85, 6.258, 7.025], [-4.251, 8.76, 7.025]]}}, {"contact_thickness": "7 planes", "contact_strains": [0.0262, -0.014], "area_A2": 51.08, "weight": 0.5, "values": {"electron_barrier_eV": 0.195, "hole_barrier_eV": 0.92, "work_function_of_slab_underside_eV": 3.092, "vacuum_level_change_on_adding_sheet_eV": 1.914, "rigid_work_of_separation_J_per_m2": 2.843, "spacing_between_outer_planes_A": 2.375}, "largest_force_eV_per_A": 0.02, "structure_from_learned_potential": {"cell_A": [[3.401, 5.006, 0.0], [-6.802, 5.006, 0.0], [0.0, 0.0, 30.919]], "symbols": ["Ti", "Ti", "S", "S", "S", "S", "S", "S", "Ti", "Ti", "S", "S", "S", "S", "S", "S", "Ti", "Ti", "S", "S", "S", "S", "S", "S", "Ti", "Ti", "Ti", "Ti", "N", "N", "N", "N", "Ti", "Ti", "Ti", "Ti", "N", "N", "N", "N", "Ti", "Ti", "Ti", "Ti", "N", "N", "N", "N", "Ti", "Ti", "Ti", "Ti", "N", "N", "N", "N", "Ti", "Ti", "Ti", "Ti", "N", "N", "N", "N", "Ti", "Ti", "Ti", "Ti", "N", "N", "N", "N", "Ti", "Ti", "Ti", "Ti", "N", "N", "N", "N"], "positions_A": [[-7.988, 12.904, 22.428], [-6.263, 15.446, 19.768], [-7.928, 14.397, 18.396], [-6.27, 13.927, 23.888], [-8.081, 16.446, 18.237], [-6.273, 16.885, 23.917], [-7.975, 15.43, 21.512], [-6.329, 12.907, 20.659], [-4.56, 7.899, 22.424], [-2.907, 10.44, 19.757], [-4.49, 9.19, 17.983], [-2.877, 8.914, 23.919], [-4.557, 11.784, 18.396], [-2.878, 11.881, 23.881], [-4.616, 10.41, 21.459], [-2.866, 7.901, 20.626], [-4.575, 12.91, 22.387], [-2.841, 15.373, 19.583], [-4.687, 13.969, 18.336], [-2.88, 13.917, 23.9], [-4.384, 16.515, 17.925], [-2.868, 16.895, 23.897], [-4.524, 15.394, 21.431], [-2.826, 12.922, 20.645], [-1.664, 5.022, 15.975], [1.703, 2.564, 15.942], [-3.429, 2.448, 15.826], [-0.045, -0.024, 15.844], [-1.744, 1.277, 15.722], [-5.141, 3.77, 15.757], [0.043, 3.716, 15.771], [-3.349, 6.218, 15.768], [-2.558, 7.495, 14.497], [0.844, 4.997, 14.475], [-4.247, 5.007, 14.518], [-0.853, 2.505, 14.49], [-2.551, 3.754, 14.486], [-5.945, 6.265, 14.495], [-0.856, 6.243, 14.474], [-4.252, 8.754, 14.478], [0.0, 0.0, 12.941], [-3.401, 2.503, 12.941], [1.7, 2.503, 12.941], [-1.7, 5.006, 12.941], [-3.401, 6.258, 12.911], [0.0, 3.754, 12.911], [-5.102, 3.754, 12.911], [-1.7, 1.252, 12.911], [-0.85, 2.503, 11.434], [-4.251, 5.006, 11.434], [0.85, 5.006, 11.434], [-2.551, 7.509, 11.434], [2.551, 3.754, 11.442], [-0.85, 6.258, 11.442], [0.85, 1.252, 11.442], [-2.551, 3.754, 11.442], [-1.7, 5.006, 9.935], [-5.102, 7.509, 9.935], [0.0, 7.509, 9.935], [-3.401, 10.012, 9.935], [-1.7, 1.252, 9.959], [-5.102, 3.754, 9.959], [0.0, 3.754, 9.959], [-3.401, 6.258, 9.959], [-2.551, 7.509, 8.38], [0.85, 5.006, 8.38], [-4.251, 5.006, 8.38], [-0.85, 2.503, 8.38], [-2.551, 3.754, 8.43], [-5.952, 6.258, 8.43], [-0.85, 6.258, 8.43], [-4.251, 8.76, 8.43], [0.0, 0.0, 7.157], [-3.401, 2.503, 7.157], [1.7, 2.503, 7.157], [-1.7, 5.006, 7.157], [-3.401, 6.258, 7.0], [0.0, 3.754, 7.0], [-1.7, 8.76, 7.0], [1.7, 6.258, 7.0]]}, "structure_after_dft": {"cell_A": [[3.401, 5.006, 0.0], [-6.802, 5.006, 0.0], [0.0, 0.0, 30.919]], "symbols": ["Ti", "Ti", "S", "S", "S", "S", "S", "S", "Ti", "Ti", "S", "S", "S", "S", "S", "S", "Ti", "Ti", "S", "S", "S", "S", "S", "S", "Ti", "Ti", "Ti", "Ti", "N", "N", "N", "N", "Ti", "Ti", "Ti", "Ti", "N", "N", "N", "N", "Ti", "Ti", "Ti", "Ti", "N", "N", "N", "N", "Ti", "Ti", "Ti", "Ti", "N", "N", "N", "N", "Ti", "Ti", "Ti", "Ti", "N", "N", "N", "N", "Ti", "Ti", "Ti", "Ti", "N", "N", "N", "N", "Ti", "Ti", "Ti", "Ti", "N", "N", "N", "N"], "positions_A": [[-7.969, 12.926, 22.376], [-6.237, 15.479, 19.714], [-7.917, 14.41, 18.373], [-6.26, 13.958, 23.846], [-8.06, 16.467, 18.222], [-6.26, 16.917, 23.879], [-7.958, 15.459, 21.472], [-6.306, 12.92, 20.615], [-4.555, 7.93, 22.384], [-2.898, 10.449, 19.723], [-4.498, 9.209, 17.995], [-2.861, 8.945, 23.877], [-4.526, 11.795, 18.357], [-2.874, 11.909, 23.844], [-4.606, 10.422, 21.432], [-2.859, 7.924, 20.591], [-4.569, 12.935, 22.346], [-2.834, 15.381, 19.536], [-4.658, 13.992, 18.319], [-2.873, 13.945, 23.872], [-4.444, 16.534, 17.945], [-2.856, 16.926, 23.868], [-4.521, 15.426, 21.406], [-2.828, 12.943, 20.61], [-1.654, 5.029, 15.99], [1.701, 2.561, 15.936], [-3.439, 2.445, 15.85], [-0.06, -0.029, 15.867], [-1.744, 1.267, 15.712], [-5.143, 3.763, 15.747], [0.043, 3.718, 15.758], [-3.353, 6.22, 15.754], [-2.566, 7.487, 14.508], [0.832, 4.994, 14.482], [-4.248, 4.997, 14.542], [-0.854, 2.497, 14.514], [-2.556, 3.746, 14.5], [-5.951, 6.262, 14.504], [-0.854, 6.249, 14.469], [-4.253, 8.76, 14.473], [0.0, 0.0, 12.973], [-3.401, 2.503, 12.973], [1.7, 2.503, 12.973], [-1.7, 5.006, 12.973], [-3.401, 6.258, 12.916], [0.0, 3.754, 12.916], [-5.102, 3.754, 12.916], [-1.7, 1.252, 12.916], [-0.85, 2.503, 11.453], [-4.251, 5.006, 11.453], [0.85, 5.006, 11.453], [-2.551, 7.509, 11.453], [2.551, 3.754, 11.457], [-0.85, 6.258, 11.457], [0.85, 1.252, 11.457], [-2.551, 3.754, 11.457], [-1.7, 5.006, 9.957], [-5.102, 7.509, 9.957], [0.0, 7.509, 9.957], [-3.401, 10.012, 9.957], [-1.7, 1.252, 9.982], [-5.102, 3.754, 9.982], [0.0, 3.754, 9.982], [-3.401, 6.258, 9.982], [-2.551, 7.509, 8.373], [0.85, 5.006, 8.373], [-4.251, 5.006, 8.373], [-0.85, 2.503, 8.373], [-2.551, 3.754, 8.458], [-5.952, 6.258, 8.458], [-0.85, 6.258, 8.458], [-4.251, 8.76, 8.458], [0.0, 0.0, 7.169], [-3.401, 2.503, 7.169], [1.7, 2.503, 7.169], [-1.7, 5.006, 7.169], [-3.401, 6.258, 7.029], [0.0, 3.754, 7.029], [-1.7, 8.76, 7.029], [1.7, 6.258, 7.029]]}}], "notes_on_the_results": {"notes": ["in the slab's own method the sheet's conduction edge lies at −0.17 eV from the Fermi level, so with 0.1 eV of smearing electrons enter that band and hold the Fermi level there; the electron barrier uses HSE06's edge with its spin–orbit shift, which lies at +0.37 eV from that one", "a bond in the sheet has changed by over 10%, so the barriers only say where the free sheet's edges would lie"]}, "run_times": ["starting structure from the learned potential PET-MAD, 2 runs (72 to 80 atoms): 43 to 78 s each on 16 vCPUs (AMD EPYC, Intel Xeon).", "r²SCAN+rVV10 relaxation in our DFT code, 2 runs (72 to 80 atoms): 203 to 218 s each on 16 vCPUs (AMD EPYC).", "r²SCAN+rVV10 single point in our DFT code, 2 runs (72 to 80 atoms): 80 to 155 s each on 60 vCPUs (AMD EPYC).", "r²SCAN+rVV10 single points on the whole and its two parts in our DFT code, 2 runs (72 to 80 atoms): 84 to 104 s each on 16 vCPUs (AMD EPYC)."]}